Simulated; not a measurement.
{"formula": "NpO2F2", "space_group": "R-3m", "property": "Mössbauer parameters", "of": {"nucleus": "237Np"}, "method": {"name": "r²SCAN+rVV10", "program": "dft", "known_error": "In our tests its isomer shifts missed 6 measured ones by 6 mm/s on average, of a range of 92."}, "notes": ["The parameters are for atoms at rest. They are calculated with harder PAW data than usual. Velocities are for the γ ray of 59.54 keV. The coupling is eQVzz, for the ground level's tabulated quadrupole moment Q of +3886 mb (Stone, IAEA, INDC(NDS)-0833, 2021).", "The isomer shift is against NpAl₂, from the density at the nucleus by a straight line that is fitted to the measured shifts of 6 sites. So few sites, of which only one is in a metal, make the known error itself unsure. The one of Np(VI) was missed by 16 mm/s when it was left out of the fit. We haven't compared this nucleus's calculated couplings with measured ones.", "Spin–orbit coupling is left out, which can move the gradients at and beside Np. In our tests it moved some heavy elements' by next to nothing, and Bi's in Bi₂Se₃ by over half.", "The gradients are those of the magnetic state, whose order, uneven filling of the orbitals or slight distortion can give a site a gradient or an asymmetry that the structure's symmetry forbids.", "The remaining notes are on the crystal's structure and ground state.", "A partly filled 5f shell has several states in r²SCAN, and a calculation can end in one that is up to 0.1 eV per atom above the lowest, with another gap and another ranking of the magnetic orders.", "The ground state's moments on neptunium are the spins alone, without the orbital moments that spin–orbit coupling brings. The real moments on neptunium, and their order, may be quite different, or they may vanish.", "r²SCAN puts the filled 5f levels of neptunium too high and the empty ones too low, so the real gap may be much wider than r²SCAN's, as it was by 1.5 to 2 eV in our tests of three dioxides.", "r²SCAN+rVV10 can choose the wrong magnetic order, or give one to a crystal that really has none."], "caution": "The crystal's structure or ground state is in some doubt; see the notes after the results.", "values": {"sites": {"Np": {"isomer_shift_mm_per_s": -41, "quadrupole_coupling_mm_per_s": null}}}, "structure": {"cell": {"a": 4.183, "c": 15.031}, "sites": [["Np", "3a", 0, 0, 0], ["O", "6c", 0, 0, 0.1159], ["F", "6c", 0, 0, 0.3379]], "relaxed_in": "r²SCAN+rVV10", "starting_structure": "a calculated one from the Materials Project"}, "ground_state": {"method": "r²SCAN+rVV10", "program": "dft", "energy_above_hull_meV_per_atom": null, "magnetic_order": "ferromagnetic", "kind_of_order_is_decided_in_this_method": false}, "notes_on_the_results": {"notes": ["At Np the calculation gives a quadrupole coupling eQVzz of +283.11 mm/s, from Vzz = +145 along c (towards a neighbouring O) and η = 0, with Vzz in 10²¹ V/m².", "No quadrupole coupling is given as a value, since the f shell may be partly filled, and this calculation can't be relied on for which of its orbitals are filled.", "No hyperfine field is given, since at Np it usually comes mostly from the 5f electrons' orbital moment, which needs spin–orbit coupling.", "The remaining notes are on the crystal's structure and ground state.", "The magnetic order is undecided, since the lowest states are too close to rank with confidence.", "The gap can differ in other magnetic orders that lie close in energy.", "The f electrons can settle in several states here, and a plain start needn't reach the lowest. So after a first relaxation and search of the magnetic orders, the DFT code searched for it, on coarse settings and with no symmetry imposed. The r²SCAN+rVV10 structure and order were then found again, starting from that search's orbitals. A lower state may still exist, as in a larger cell. The crystal isn't compared with competing phases, since their orbitals weren't searched in that way. The ground state wasn't run with spin–orbit coupling."]}, "run_times": {"this_property": ["r²SCAN+rVV10 single point with electric field gradients (5 atoms, 784 k-points, spin-polarised, 800 eV cutoff): 8.5 min on 4 vCPUs (Intel Xeon)."]}}